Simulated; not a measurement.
{"formula": "Ti4Mo2Ga3C3", "space_group": "C2/c", "property": "orbital make-up of the electronic states", "method": {"name": "r²SCAN, with Löwdin's projections of the states", "program": "our DFT code", "known_error": "In our tests on 61 crystals, our DFT code and VASP agreed within 0.05 eV on a centre and 1 point on a share nine times in ten, but another choice of orbitals often changes a share by 10 to 60% of itself, and typically moves a centre by 0.1 eV, or by 0.3 for an early metal's d and 0.7 for a metal's p."}, "notes": ["Our DFT code projects the states on free atoms' orbitals, made orthogonal by Löwdin's method, and our own script averages over energy, so counts and shares are approximate.", "A shell's centre is the mean energy of the middle 80% of its filled states, over all its element's atoms, and its marks are the means around their 10% and 90% points. Its count includes its share of the bonds, so a formally empty shell has one too.", "Energies are from the Fermi level, and states are counted down to −17 eV. A shell may have gaps between its marks, so its centre is a mean and needn't be a level. Weight in a distant band can pull a mark far out, and the centre too.", "Densities of states are of both spins, and are converged to about 5%, except beside narrow peaks and in dips. Those at the Fermi level are averaged over about 0.1 eV, so beside a steep edge they take in its tail.", "The rest of the states lies in shells that aren't named, such as most elements' outer s, or in no orbital, as between the atoms. Most metals' empty p shells aren't projected on, so their neighbours' counts and shares take in part of that weight."], "values": {"filled_shells": {"Ti 3d": {"electrons_per_atom": 2.8, "centre_eV": -2.66, "lower_mark_eV": -6.9, "upper_mark_eV": -0.6}, "Mo 4d": {"electrons_per_atom": 5.1, "centre_eV": -3.4, "lower_mark_eV": null, "upper_mark_eV": -0.8}, "Ga 4s": {"electrons_per_atom": 1.2, "centre_eV": -6.39, "lower_mark_eV": -9.1, "upper_mark_eV": -3.0}, "Ga 4p": {"electrons_per_atom": 2.2, "centre_eV": -3.08, "lower_mark_eV": null, "upper_mark_eV": -1.2}, "C 2p": {"electrons_per_atom": 3.2, "centre_eV": -4.45, "lower_mark_eV": -5.9, "upper_mark_eV": -2.7}}, "states_at_the_fermi_level_per_eV_per_atom": 0.33, "mean_states_per_eV_per_atom_in_ranges_from_the_fermi_level": {"−1.5 to 0 eV": 0.38, "−0.3 to 0 eV": 0.25, "0 to 0.3 eV": 0.46, "0 to 1.5 eV": 0.59}, "shares_at_the_fermi_level_percent": {"Ti 3d": 53, "Mo 4d": 30, "Ga 4p": 10, "C 2p": 4, "Ga 4s": 1, "the rest": 3}, "states_at_the_fermi_level_per_eV_per_atom_of_its_element": {"Ti 3d": 0.51, "Mo 4d": 0.58, "Ga 4s": 0.009, "Ga 4p": 0.12, "C 2p": 0.056}}, "structure": {"cell": {"a": 9.111, "b": 5.277, "c": 13.636, "beta": 102.82}, "sites": [["Ti", "8f", 0.1128, 0.081, 0.09], ["Ti", "8f", 0.2191, 0.0851, 0.41], ["Mo", "8f", 0.058, 0.4149, 0.9166], ["Ga", "4e", 0, 0.8972, 0.25], ["Ga", "8f", 0.1576, 0.4263, 0.2495], ["C", "4c", 0.25, 0.25, 0], ["C", "8f", 0.0848, 0.2457, 0.5]], "relaxed_in": "r²SCAN", "starting_structure": "a calculated one from the Open Quantum Materials Database"}, "ground_state": {"method": "r²SCAN", "program": "our DFT code", "energy_above_hull_meV_per_atom": 5, "magnetic_order": "none"}, "notes_on_the_results": {"notes": ["Part of Mo 4d lies far down, among the s bands, which pull its lower mark down to −7.6 eV, so that isn't given as a value.", "Part of Ga 4p lies far down, among the s bands, which pull its lower mark down to −7.6 eV, so that isn't given as a value.", "Within 1.5 eV of the Fermi level the density of states, per eV and atom and averaged over about 0.1 eV, is highest (0.80) at +1.40 eV. Within 1.5 eV of the Fermi level it is lowest (0.24) at −0.20 eV."]}, "run_times": {"this_property": ["Our DFT code, r²SCAN single point with density of states (24 atoms, 192 k-points, 1,125-point k-mesh for the density of states): 1.7 min on 16 vCPUs (AMD EPYC)."]}}